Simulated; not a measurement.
{"formula": "C3HI2NS", "space_group": "P2_1/c", "property": "electric field gradients and quadrupole couplings", "method": {"name": "r²SCAN+rVV10", "program": "dft", "known_error": "In our tests on 74 crystals, 83 quadrupole couplings of various elements lay typically 10% from the measured ones, and within 25% four times in five, though small ones can be far off."}, "notes": ["The gradients are for atoms at rest. Vzz is the tensor's principal value of largest size. A coupling is the size of eQVzz/h, for the isotope's tabulated quadrupole moment Q (Stone, IAEA, INDC(NDS)-0833, 2021). A site's number counts its element's sites in the structure's order.", "Spin–orbit coupling is left out, which can move the gradients at and beside I. In our tests it moved some heavy elements' by next to nothing, and Bi's in Bi₂Se₃ by over half.", "Our tests had no ²H, and no ¹⁴N in a molecule. Where water or a CH₃, NH₃ or NH₄ group turns, a measured coupling is an average, and can be far smaller.", "The remaining notes are on the crystal's structure and ground state.", "In a crystal of molecules, the gap in r²SCAN+rVV10 was typically 35 to 45% narrower than by G₀W₀ in our tests."], "values": {"sites": {"C1": {"Vzz_1e21_V_per_m2": -2.01, "asymmetry": 0.26}, "C2": {"Vzz_1e21_V_per_m2": 1.97, "asymmetry": 0.5}, "C3": {"Vzz_1e21_V_per_m2": 1.41, "asymmetry": 0.6}, "H": {"Vzz_1e21_V_per_m2": 2.87, "asymmetry": 0.09, "isotope": "2H", "quadrupole_coupling_size_MHz": 0.198, "highest_NQR_line_MHz": 0.153}, "N": {"Vzz_1e21_V_per_m2": -7.46, "asymmetry": 0.05, "isotope": "14N", "quadrupole_coupling_size_MHz": 3.69, "highest_NQR_line_MHz": 2.81}, "S": {"Vzz_1e21_V_per_m2": 16.8, "asymmetry": 0.56, "isotope": "33S", "quadrupole_coupling_size_MHz": 28.3, "highest_NQR_line_MHz": 14.8}, "I1": {"Vzz_1e21_V_per_m2": 124, "asymmetry": 0.01, "Vzz_axis": "towards a neighbouring C", "isotope": "127I", "quadrupole_coupling_size_MHz": 2062, "highest_NQR_line_MHz": 618}, "I2": {"Vzz_1e21_V_per_m2": 118, "asymmetry": 0.04, "Vzz_axis": "towards a neighbouring C", "isotope": "127I", "quadrupole_coupling_size_MHz": 1970, "highest_NQR_line_MHz": 591}}}, "structure": {"cell": {"a": 7.27, "b": 13.461, "c": 7.842, "beta": 117.65}, "sites": [["C", "4e", 0.0781, 0.1723, 0.3337], ["C", "4e", 0.153, 0.0836, 0.307], ["C", "4e", 0.3662, 0.2277, 0.3409], ["H", "4e", 0.0666, 0.682, 0.1607], ["N", "4e", 0.1995, 0.2467, 0.8519], ["S", "4e", 0.3867, 0.1027, 0.3059], ["I", "4e", 0.0043, 0.5534, 0.7493], ["I", "4e", 0.4042, 0.674, 0.6364]], "relaxed_in": "r²SCAN+rVV10", "starting_structure": "a measured one from the Crystallography Open Database"}, "ground_state": {"method": "r²SCAN+rVV10", "program": "dft", "energy_above_hull_meV_per_atom": 386, "magnetic_order": "none"}, "notes_on_the_results": {"notes": ["By Löwdin's projections, I1's p orbital along the axis of Vzz holds 1.00 electrons, and the two across it 1.93 each on average; I2's p orbital along the axis of Vzz holds 1.05 electrons, and the two across it 1.93 each on average. These counts move charge from anions to cations, so they compare only between sites with like neighbours, and to about 0.03 electron. In our tests such counts followed large changes of a gradient, but not always those of about 10%."]}, "run_times": {"this_property": ["r²SCAN+rVV10 single point with electric field gradients (32 atoms, 60 k-points): 28 s on 16 vCPUs (Intel Xeon).", "r²SCAN+rVV10 single point (32 atoms, 60 k-points): 44 s on 16 vCPUs (Intel Xeon).", "Together these used 19 vCPU-minutes."]}}